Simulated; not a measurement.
{"formula": "Mo2Mn3Ni", "space_group": "P6_3/mmc", "property": "magnetic ground state among collinear orders", "method": {"name": "r²SCAN", "program": "dft", "known_error": "On metals of V to Ni other than oxides and halides in our tests, it told rightly whether a magnet has a net moment or is an antiferromagnet in 82 of 96, made strong magnets' net moments 14% too large on average, and gave moments to 13 of 22 that have no magnetic order. Its competing phases and elements may have used any of our builds. Put on one zero, their energies agreed within 0.13 meV per atom in nine of ten, but about one magnetic run in fifty ended in another state."}, "notes": ["The moments are spins alone, and a site's is that within a sphere whose radius is about 0.4 of its atom's shortest bond.", "Plain r²SCAN's moments in the antiferromagnetic metals that we tested were about right where the measured ones are large, but 1 to 2 μB too high where those are about 2 μB or less. Plain r²SCAN also gives moments, small or large, to many metals that have no magnetic order."], "caution": "Some of these results are doubtful; see the notes after them.", "values": {"magnetic_order": "antiferromagnetic", "kind_of_order_is_decided_in_this_method": true, "net_moment_μB_per_formula_unit": 0.0, "site_moments_μB": {"Mo": [0.06, -0.06], "Mn": [2.99, -2.99, 2.92, -2.92]}, "list_of_orders": [{"order": "spins opposed in 2/3 of the Mn–Mn pairs at 2.37 Å, 2/3 at 2.47 Å, 1/3 at 4.17 Å, 1/3 at 4.19 Å, 2/3 at 4.80 Å and 2/3 at 4.84 Å", "energy_meV_per_magnetic_atom": -221}, {"order": "spins opposed in 2/3 of the Mn–Mn pairs at 2.37 Å, 2/3 at 2.47 Å, 1/3 at 4.17 Å, 2/3 at 4.19 Å, all at 4.80 Å and 1/4 at 4.84 Å", "energy_meV_per_magnetic_atom": -213}, {"order": "the ground state's order (spins opposed in 2/3 of the Mn–Mn pairs at 2.37 Å, 2/3 at 2.47 Å, 1/3 at 4.17 Å, 1/3 at 4.19 Å, 1/3 at 4.80 Å and 3/4 at 4.84 Å)", "energy_meV_per_magnetic_atom": -210}, {"order": "spins opposed in 2/3 of the Mn–Mn pairs at 2.37 Å, 2/3 at 2.47 Å, 2/3 at 4.17 Å, 2/3 at 4.19 Å, none at 4.80 Å and none at 4.84 Å", "energy_meV_per_magnetic_atom": -195}, {"order": "parallel spins", "energy_meV_per_magnetic_atom": 0}]}, "structure": {"cell": {"a": 4.852, "c": 7.817}, "sites": [["Mo", "4f", "1/3", "2/3", 0.0653], ["Mn", "6h", 0.8297, 0.6594, 0.25], ["Ni", "2a", 0, 0, 0]], "relaxed_in": "r²SCAN", "starting_structure": "a calculated one from the Alexandria database"}, "ground_state": {"method": "r²SCAN", "program": "dft", "energy_above_hull_meV_per_atom": 153}, "notes_on_the_results": {"notes": ["By their coarse meshes of k-points, the list's energies can be several meV off.", "Spins are opposed in 2/3 of the Mn–Mn pairs at 2.37 Å and in 2/3 at 2.48 Å.", "This is the lowest state found from 28 collinear starts. The list's distances and energies, per Mn, are from rougher runs with fewer k-points, on one structure close to the final one. With the two compared states relaxed and with the full k-points, this state lies 234 meV per Mn below parallel spins. The order that is lowest in the list ends 10.0 meV per Mn above this one. The list leaves out further states, from −139 up.", "By our own fit to the orders' energies, the couplings compete. So a non-collinear order, which this search leaves out, may be lower.", "In its magnetic order, a distortion strains the crystal by up to 0.8% and shifts atoms by up to 0.09 Å, which is averaged out in the structure that is given."]}}